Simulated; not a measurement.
{"film": "amorphous InGaZnO₄ of low density (5.24 g/cm³)", "defect": "a doubly ionised oxygen vacancy", "series": "Oxygen vacancies in whole cells of amorphous In–Ga–Zn oxides, from film to film", "method": "Plane-wave PAW DFT in our DFT code, at the one k-point (¼, ¼, ¼) and at the film's own fixed lattice. r²SCAN found the structures, with the middle of a smooth cutoff at 330 eV in the searches and then at 540 eV. HSE06, DD-PBE0 and HISS are single points at those structures, at 510 eV. DD-PBE0 has 1/ε∞ = 0.307 of exact exchange, by the film's calculated ε∞, and HISS is a double range-separated hybrid. An even number of electrons was relaxed without spin, and then tested for a lower magnetic state in r²SCAN, but not in the hybrids. \"HSE06, relaxed\" has each structure converged again in HSE06. The search alone was at the k-point (½, ½, ½). A site is named by the metals about its O in the perfect film. A vacancy's site is the O's place that is left over when all O are matched to those by the least movement. The vacancy was relaxed at every O, and again with each near O halfway into it. Further starts came from a learned potential, which relaxed nine hard shakes at every O, and annealed the 16 lowest sites for 16 ps at up to 900 K. The neutral vacancy was relaxed at every O and about the lowest ionised forms, with metals drawn together, but had no anneal of its own, which may raise the level. A neutral form counts only if it keeps its electrons, though one that gives them to the conduction band may lie lower. A minimum or a hop wasn't kept if its atoms that move over 0.5 Å (16 or more, for a neutral form) form a chain across the cell, and so join their own images. A glass can relax for good when it's disturbed. So at low or limiting minima the defect was undone and the film relaxed, and any gain of over 0.05 eV was added back there, and at each minimum that is nearer to that film than to the first. That test can miss a gain, so a low site may still owe some of its depth to one. It can also find a gain that a form hadn't taken, which puts that form too high. A vacancy's O was put back in its own place and in other holes, 24 of them for the lowest sites. A minimum's chain across the cell was counted from the first film. But once the search had ended, up to two refused minima of charge +2 were tested further, if they lay over 0.05 eV under the lowest and had no chain as counted from a film that had relaxed for good. Each was kept if it stayed that low after more tests for a gain, and also after allowing for its change against plain vacancies in a cell four times as large. A gain that those tests found was also added back at any kept minimum that is nearer to its film than to every earlier one. The table's energies are r²SCAN single points at 540 eV on the search's structures. An O's lowest minimum may also be one that the search for hops came upon, and the low sites were searched hardest. The cell's lowest were relaxed again at 540 eV. A linear fit of ours, of the hybrids' energies to interatomic distances, then picked any further minima of charge +2 that a hybrid might put under the lowest, and up to three of those were converged too. One was passed over if it lay in another relaxed film, or if its own or a neighbour's undoing showed a gain in r²SCAN, or by that fit one of over half its depth in a hybrid. No value is the fit's. A formation energy has the Fermi level at the same method's conduction edge, with the atoms at rest, counts O from ½O₂ and H from ½H₂, and has Kumagai and Oba's correction for a charge's images, as the mean over the cell's converged structures at that charge. The level is the Fermi level at which the lowest forms that were found at the two charges tie, wherever they lie in the cell. It's counted from that edge, so one in the gap is negative. Lengths, charges and harmonic wavenumbers are r²SCAN's. In, Ga and Zn count as bonded to O within 2.65, 2.35 and 2.5 Å, and to H within 2.45, 2.2 and 2.25. A bond to O is broken or made if it passes that by 0.15 Å on both sides.", "film's_making": "The film is modelled by 8 cubic, periodic and stoichiometric cells of 168 atoms, with no surface and no hydrogen of their own. A learned potential cooled each from a melt, at 10 K/ps from 1,900 to 700 K, in a swollen box that it then released, which left it less dense, with wider voids. r²SCAN relaxed the cells to zero pressure, though a cube keeps a shear stress of about 1 GPa, and aged them: it put a vacancy (neutral, and +2) or a proton at each O, or a hydride beside each metal atom, relaxed, undid that and relaxed again, and kept any form that was over 0.04 eV lower with no O–O or metal–metal bond. A wider search can still find lower ones. A sputtered or ALD film isn't made so, and its structure may differ.", "known_errors": "In six cells of different compositions, r²SCAN's search for the ionised vacancy went on with more starts at every O, about 65% more hops and a longer anneal at 1,000 K, which lowered the lowest site in two, by 0.05 and 0.15 eV (2 and 10% of the long-range barrier). None of those cells was of lowered density. A minimum that is nearer to several relaxed films than to the first takes the greatest of their gains, which may be too much. At the search's own sites every method takes r²SCAN's gain, which the lowest has in about a third of the cells. Some of a site's depth in a hybrid may be a gain of the film's that r²SCAN lacks. The remaining tests were of defects at single sites in such films. Forms in five compositions were relaxed again in cells eight times as large, in r²SCAN at the lower cutoff and with no new search. Some bare vacancies then gave their electrons to the band, and fell by 0.4 to 1.5 eV (30% of r²SCAN's gap or more), so the small cell can hold forms that a film wouldn't. They were all three neutral ones whose filled level lay within 0.3 eV of the conduction edge, three of 13 from there to 0.7, and seven of nine at +1 within 0.6, but none of 13 deeper forms. With electrons kept at the defect, 39 levels moved by 0.05 eV (root mean square; 4% of that gap), and 81 formation energies by 0.06, but 20 others, in which more than five atoms move over 0.5 Å, by 0.18 (15%). At the same structures, 16 r²SCAN levels differed in VASP by 0.04 eV, and 40 formation energies by 0.07 (root mean squares; 3 and 5% of the gap). From each method's conduction edge, 29 levels lay on average 0.57 eV higher in r²SCAN than in the RPA with G₀W₀'s edge, and 0.40 higher in HSE06 (19 and 14% of G₀W₀'s gap). DD-PBE0's and HISS's differed from the RPA's by 2 and 5% of it (root mean squares), though their gaps are 17% wider.", "lab_check": "We found no measured thermodynamic level or formation energy of this defect in an amorphous film, so those and their trends with composition are unchecked. In crystalline ZnO, each method makes the vacancy deep, with no stable +1 charge, as is observed. Its filled level's depth there was 32% (1.0 eV) less than its absorption peak's energy in HSE06, which misses our bar of 0.8 eV, and 9 to 11% less in DD-PBE0 and HISS. With no bar set, 53 neutral vacancies' filled levels in amorphous InGaZnO₄ were compared with the mean optical depths of states in two sorts of transistor, which were put down to vacancies only by comparison with DFT. On average HSE06's were 17 and 31% too shallow, DD-PBE0's 36 and 13% too deep, and HISS's within 15%. HSE06's gap of amorphous InGaZnO₄ is 21% under measured ones, and DD-PBE0's and HISS's are 8 to 9% over.", "cell": {"name": "cell 7", "atoms": "In24 Ga24 Zn24 O96", "side_Å": 13.43, "film's_density_g/cm³": 5.24, "defects_per_cm³": "4e+20"}, "table_in_r²SCAN": {"columns": "the O that was taken out and its metals; after a plain relaxation, the O whose place is vacant, the furthest move of an atom in Å and the energy; and the energy of the lowest minimum that was found with the first O's place vacant. Energies are in eV, over the table's lowest.", "rows": ["72 In2Zn2 72 1.2 0.71 0.60", "73 InGa2 73 1.8 2.40 2.40", "74 In2Ga 74 0.6 1.01 0.83", "75 InGaZn 75 1.2 1.65 1.65", "76 Ga3 94 2.6 2.53 none", "77 InGaZn 77 1.3 1.98 1.47", "78 InGaZn 78 0.6 3.61 2.89", "79 In3Ga 79 0.9 1.92 1.92", "80 Ga2Zn 80 1.2 1.81 1.81", "81 InZn2 81 0.6 0.83 0.61", "82 InGaZn2 82 0.7 2.13 2.09", "83 In2Zn 83 1.2 1.37 0.78", "84 GaZn2 84 1.3 1.39 1.03", "85 InGaZn2 85 1.1 2.66 2.53", "86 InGa2 86 1.1 2.70 2.70", "87 InGa2 87 1.0 2.94 1.69", "88 InGaZn 88 1.4 3.14 2.72", "89 GaZn2 89 0.8 2.67 2.67", "90 In2GaZn 90 0.9 1.23 1.09", "91 InGaZn 91 1.7 0.97 0.00", "92 InGa2 92 1.9 2.02 1.62", "93 InGaZn 93 1.6 2.12 2.04", "94 In2Ga 94 0.5 2.57 2.36", "95 InGaZn 95 1.1 2.07 1.88", "96 Ga2Zn2 94 1.9 2.36 2.28", "97 In2Zn2 97 0.7 1.19 1.19", "98 Ga2Zn 98 0.6 3.77 3.77", "99 In2Zn2 99 1.0 0.93 0.58", "100 InGa2 162 3.1 0.63 2.38", "101 InGa2 101 1.5 2.66 2.34", "102 In2GaZn 102 1.0 2.21 2.19", "103 In2Ga 103 1.3 0.99 0.99", "104 InGaZn 104 0.9 1.76 1.76", "105 In2GaZn 99 1.4 0.85 1.21", "106 InGaZn2 106 0.9 1.84 1.84", "107 InGa2 107 0.7 2.71 1.71", "109 InGaZn2 109 0.8 0.83 0.83", "110 In3Zn 110 1.2 1.00 0.71", "111 InGa2 111 1.0 2.94 2.94", "112 InGaZn 112 0.7 2.83 2.22", "113 In2Zn2 113 1.3 2.13 2.13", "114 Ga2Zn 114 1.6 2.68 2.68", "115 In2GaZn 115 0.9 0.95 0.79", "116 InGa2 116 1.3 0.75 0.75", "117 Ga2Zn 117 1.3 0.89 0.89", "118 InZn2 118 0.7 2.26 2.21", "119 In3Zn 119 0.5 2.43 1.36", "120 GaZn3 120 1.0 1.63 1.63", "121 InGaZn 121 0.9 0.94 0.90", "122 In2Ga 122 0.8 2.41 2.41", "123 In2Ga 123 0.9 3.24 3.24", "124 InGaZn 124 0.9 1.47 1.47", "125 In2Zn 125 0.8 1.69 0.88", "126 In3 126 1.0 1.84 1.82", "127 In2Zn 127 1.4 0.48 0.47", "128 In3Ga 128 1.6 1.30 1.20", "129 In2Ga 129 0.8 2.61 2.61", "130 Ga3 130 0.8 4.02 4.02", "131 In2GaZn 131 1.7 0.46 0.40", "132 In2Zn 132 0.7 1.61 1.34", "133 In2Zn 133 0.8 1.39 0.87", "134 Ga2Zn 134 1.4 2.69 2.30", "135 GaZn2 96 1.8 2.28 2.73", "136 GaZn2 136 0.9 1.59 1.59", "137 GaZn2 137 2.0 1.63 1.47", "138 InGaZn 138 1.1 1.75 1.16", "139 In2GaZn 139 1.4 2.11 2.08", "140 Ga3 140 1.2 3.86 3.85", "141 In2GaZn 141 1.0 3.00 3.00", "142 Ga2Zn2 142 1.0 2.84 2.53", "143 InGaZn2 143 1.8 1.32 1.32", "144 In2Zn 83 1.5 1.37 0.97", "145 In2GaZn 145 1.6 0.96 0.90", "146 In2Zn2 146 0.9 1.45 1.45", "147 In2Zn2 147 1.1 1.91 1.91", "148 In2Ga 148 1.1 1.21 0.53", "149 In2Ga 149 0.7 2.33 1.66", "150 InGa2 150 0.8 3.13 2.93", "151 In2Zn2 151 0.9 1.18 0.82", "152 In2Zn 72 2.7 0.71 none", "153 InZn2 153 1.3 0.87 0.62", "154 InGaZn 154 1.8 1.10 0.44", "155 In2Zn2 155 1.5 1.04 0.85", "156 InZn2 156 0.8 1.61 0.46", "157 InGaZn 157 1.6 0.71 0.30", "158 In2Zn 97 2.4 1.19 2.13", "159 InGaZn 159 0.6 3.05 2.88", "160 InGaZn 160 1.3 2.30 2.16", "161 InGaZn 161 1.3 1.27 1.11", "162 Ga2Zn 162 1.4 0.63 0.20", "163 In2GaZn 163 1.1 2.61 2.61", "164 Ga2Zn 164 0.6 3.99 3.99", "165 InGaZn 165 1.4 1.97 1.97", "166 In2Ga 166 1.3 2.99 2.97", "167 InGaZn 167 1.0 2.05 1.99"], "after_a_plain_relaxation": {"mean_eV": 1.89, "standard_deviation_eV": 0.87, "mean_by_metals_eV": {"In2Zn": "1.23 at 8 sites", "In2Zn2": "1.32 at 8 sites", "InZn2": "1.39 at 4 sites", "In2GaZn": "1.60 at 9 sites", "InGaZn2": "1.76 at 5 sites", "GaZn2": "1.91 at 5 sites", "InGaZn": "1.93 at 19 sites", "In2Ga": "2.15 at 9 sites", "InGa2": "2.29 at 10 sites", "Ga2Zn": "2.35 at 7 sites", "Ga3": "3.47 at 3 sites"}}}, "O_whose_plain_relaxation_failed_or_spanned_the_cell": {"InGaZn": 1}, "cell's_gap_eV": {"r²SCAN": 1.35, "HSE06": 2.48, "DD-PBE0": 3.72, "HISS": 3.36, "HSE06, relaxed": 2.5}, "lowest_at_charge_+2": [{"site": "O 91 (InGaZn)", "its_metals_in_the_perfect_film_(and_how_many_O_each_has)": "Ga at 1.83 Å (4 O), Zn at 2.04 Å (5 O), In at 2.05 Å (4 O)", "film's_change": {"furthest_move": "Zn by 1.71 Å", "move_over_0.5_Å": "3 Zn, 1 Ga, 8 O and 3 In", "bonds_broken": "3 In–O and 5 Zn–O", "bonds_made": "5 In–O, 1 Ga–O and 5 Zn–O"}, "atoms_within_3.5_Å_xyz": "O 0.26 -1.31 -0.95; In 1.84 -0.01 -0.83; Zn 0.53 -2.24 0.68; O 1.79 -0.91 1.44; O 1.47 1.57 -2.05; Ga -0.68 -1.57 -2.48; O -1.99 -0.27 -2.36; O -1.07 -2.66 1.58; Ga -3.15 0.10 -1.01; O -2.83 1.85 -0.38; O -3.36 -0.56 0.71", "formation_energy_eV": {"r²SCAN": 2.2, "HSE06": 2.49, "DD-PBE0": 3.49, "HISS": 3.21, "HSE06, relaxed": 2.58}}, {"site": "O 162 (Ga2Zn)", "its_metals_in_the_perfect_film_(and_how_many_O_each_has)": "Ga at 1.83 Å (5 O), Ga at 1.84 Å (4 O), Zn at 2.01 Å (4 O)", "film's_change": {"furthest_move": "Zn by 1.33 Å", "move_over_0.5_Å": "5 Zn and 4 O", "bonds_broken": "6 Zn–O", "bonds_made": "1 In–O, 2 Ga–O and 5 Zn–O"}, "atoms_within_3.5_Å_xyz": "O 0.88 -1.09 -0.70; Ga 1.87 0.24 0.02; Ga -0.86 -1.37 -1.39; O -2.21 -0.42 -0.68; O 1.47 2.07 0.02; O -2.02 -0.22 2.27; Zn -2.60 1.21 1.13; In -2.23 -1.94 1.24; O -1.29 -2.96 -0.39; O -1.98 2.59 0.00; O 2.84 0.18 1.61; O 3.03 0.37 -1.42; In -0.15 3.33 0.55; O -0.08 -1.60 -3.07; O 0.28 2.44 2.48; In 2.01 -1.01 -2.67", "formation_energy_eV": {"r²SCAN": 2.4, "HSE06": 2.78, "DD-PBE0": 3.92, "HISS": 3.87, "HSE06, relaxed": 2.88}}], "lowest_at_charge_0,_from_212_starts": [{"site": "O 83 (In2Zn)", "trapped_electrons": {"of_the_highest_filled_level": "In with 3 O has 26% (and gains 0.76 e), In with 4 O has 11% (and gains 0.32 e)", "closest_of_those_metals": "In–In at 3.01 Å, against 3.77 in the perfect film"}, "film's_change": {"furthest_move": "Zn by 0.84 Å", "move_over_0.5_Å": "2 Zn", "bonds_broken": "1 Zn–O", "bonds_made": "1 Zn–O"}, "atoms_within_3.5_Å_xyz": "In 1.01 0.95 -0.54; In -0.07 -1.00 1.47; O -1.75 0.21 -1.87; O -1.33 -2.25 0.34; Zn -1.62 -1.71 -1.47; O 1.91 -1.88 1.26; O -1.29 0.13 2.72; O 1.83 0.24 -2.55; O -1.16 2.93 -0.05; O 2.98 0.98 0.78; In -2.67 1.86 -1.01; O 1.49 3.00 -0.88", "formation_energy_eV": {"r²SCAN": 2.4, "HSE06": 2.15, "DD-PBE0": 2.26, "HISS": 2.53, "HSE06, relaxed": 2.16}}, {"site": "O 83 (In2Zn)", "trapped_electrons": {"of_the_highest_filled_level": "In with 3 O has 27% (and gains 0.75 e), In with 4 O has 12% (and gains 0.33 e)", "closest_of_those_metals": "In–In at 3.03 Å, against 3.77 in the perfect film"}, "film's_change": {"furthest_move": "Zn by 0.81 Å", "move_over_0.5_Å": "1 Zn", "bonds_made": "1 Zn–O"}, "atoms_within_3.5_Å_xyz": "In 1.00 0.93 -0.62; In -0.06 -1.00 1.46; O -1.75 0.23 -1.86; O -1.33 -2.26 0.34; Zn -1.60 -1.71 -1.47; O 1.91 -1.88 1.27; O -1.25 0.13 2.73; O -1.15 2.94 -0.04; O 1.77 0.31 -2.63; O 2.97 0.97 0.78; In -2.67 1.88 -0.99; O 1.49 3.01 -0.90", "formation_energy_eV": {"r²SCAN": 2.43, "HSE06": 2.22, "DD-PBE0": 2.34, "HISS": 2.63, "HSE06, relaxed": 2.16}, "notes": ["Converging it again in HSE06 moved an atom by 0.7 Å, to another structure, whose energy is the one given."]}], "level_(+2/0)_from_the_conduction_edge_eV": {"r²SCAN": 0.1, "HSE06": -0.17, "DD-PBE0": -0.62, "HISS": -0.34, "HSE06, relaxed": -0.21}, "methods_agree_on_its_sign": false, "notes": ["The defect was undone at 97 minima of charge +2, and gains of up to 1.09 eV were added back at 86 of all 569.", "In the search's r²SCAN a refused minimum lay 0.07 eV (5% of the long-range barrier) under the lowest site, in a film that had relaxed for good, with the gain that was then known added back. It wasn't kept, as its own or a neighbouring minimum's test found a still lower film, though it may not have taken all that gain.", "In the search's r²SCAN a refused minimum lay 0.05 eV (3% of the long-range barrier) under the lowest site, in a film that had relaxed for good, with the gain that was then known added back. It wasn't kept, as its own or a neighbouring minimum's test found a still lower film, though it may not have taken all that gain."], "run_times": ["rough r²SCAN relaxations of a search, in our DFT code, 13 runs (167 to 168 atoms): 51 to 654 s each on 8 vCPUs (AMD EPYC).", "rough r²SCAN relaxations of a search, in our DFT code, 100 runs (167 atoms): 17 to 68 s each on one H200.", "relaxations with a learned potential, and not DFT, 2 runs (167 atoms): 53 to 90 s each on one shared H100.", "anneals by molecular dynamics, and relaxations with a learned potential, and not DFT, 2 runs (167 atoms): 131 to 277 s each on one shared H100.", "r²SCAN single points at the search's sites, with the search for lower states, in our DFT code, 7 runs (167 atoms): 52 to 153 s each on one H200.", "r²SCAN relaxation and single point, in our DFT code, 6 runs (167 to 168 atoms): 14 to 19 s each on one H200.", "single points in HSE06, DD-PBE0, HISS, with the search for lower states, in our DFT code, 16 runs (167 to 168 atoms): 38 to 67 s each on one H200.", "HSE06 relaxation and single point, in our DFT code, 6 runs (167 to 168 atoms): 25 to 36 s each on one H200.", "single points in r²SCAN, HSE06, DD-PBE0, HISS, with the search for lower states, in our DFT code (168 atoms): 134 s on one H200.", "single points in HSE06, with the search for lower states, in our DFT code (168 atoms): 38 s on one H200.", "the whole cell's rough r²SCAN force constants, by finite differences, in our DFT code, 13 runs (167 atoms): 122 to 150 s each on one H200.", "r²SCAN saddle search and single point, in our DFT code, 10 runs (167 atoms): 14 to 26 s each on one H200.", "HSE06 saddle search and single point, in our DFT code, 10 runs (167 atoms): 31 to 68 s each on one H200.", "the molecule O₂ in each method, in our DFT code (2 atoms): 46 s on one H200."]}